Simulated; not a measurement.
{"formula": "WO2", "space_group": "P2_1/c", "property": "relaxed structure and ground state", "method": {"name": "PBEsol", "program": "dft", "in_general": "The crystal is relaxed with density functional theory in a plane-wave PAW code, using PBEsol, a GGA functional, with spin. DFT starts from a learned potential's guess (PET-MAD or PET-OMat) where that lies near the starting structure, and from the starting structure too where the guess goes far. A few collinear magnetic orders are tried wherever a moment survives, and the relaxation keeps the starting symmetry unless such an order lowers it. All this is at 0 K, for perfectly ordered crystals, without zero-point energy, spin–orbit coupling, a Hubbard U or long-range dispersion forces."}, "structure": {"cell": {"a": 5.564, "b": 4.896, "c": 5.655, "beta": 120.88}, "sites": [["W", "4e", 0.2308, 0.006, 0.2174], ["O", "4e", 0.1124, 0.7212, 0.3793], ["O", "4e", 0.3911, 0.2001, 0.5933]], "relaxed_in": "PBEsol", "starting_structure": "a guess that was made from an entry of the Crystallography Open Database, and that a learned potential may have relaxed", "before_relaxation": {"space_group": "P2_1/c", "cell": {"a": 5.564, "b": 4.899, "c": 5.664, "beta": 120.44}, "sites": [["W", "4e", 0.2309, 0.0088, 0.2162], ["O", "4e", 0.1138, 0.7212, 0.3793], ["O", "4e", 0.3901, 0.1981, 0.5916]]}}, "values": {"volume_Å3_per_atom": 11.02, "density_g_per_cm3": 10.84, "formation_energy_eV_per_atom": -2.008, "band_gap_eV": 0.0, "magnetic_order": "none"}, "notes_on_the_results": {"notes": ["Relaxed WO₂: space group P2_1/c, 12 atoms in the primitive cell, 11.02 Å³ per atom, 10.84 g/cm³", "Neighbours: W has 6 O at 1.96 to 2.07 Å and 1 W at 2.48 Å [WO₆ octahedron, angles 83 to 103°]. O1 has 3 W (1 at 1.96, 1 at 2.00 and 1 at 2.01 Å). O2 has 3 W (1 at 2.00 and 2 at 2.07 Å).", "Formation energy: −2.008 eV per atom, from bcc W (space group Im-3m) and O₂ molecules.", "Magnetism: no moments. No lower state came from starting with parallel or opposed spins.", "Band gap (PBEsol): none, so it is a metal. Its electrons could fill whole bands, but these overlap the next by at least 0.96 eV. The density of states at the Fermi level, averaged over about 0.1 eV, is 0.14 per eV per atom."]}, "run_times": {"this_calculation": ["The learned potential PET-MAD, first guess at the structure, which DFT may not use (12 atoms): 10 s on 4 vCPUs (Intel Xeon).", "PBEsol single point, 10 runs: from 3 s (12 atoms, 120 k-points, light settings) to 10 s (24 atoms, 72 k-points, spin-polarised, light settings) on 4 vCPUs (AMD EPYC), summing to 57 s.", "PBEsol single point, 2 runs: 5 s (24 atoms, 72 k-points, spin-polarised, light settings) and 5 s (12 atoms, 672 k-points) on 16 vCPUs (AMD EPYC).", "PBEsol relaxation (12 atoms, 288 k-points, 7 steps): 12 s on 16 vCPUs (Intel Xeon).", "PBEsol single point with band energies (12 atoms, 320 k-points, bands at 442 k-points): 11 s on 16 vCPUs (AMD EPYC).", "Together these used 13 vCPU-minutes."]}}